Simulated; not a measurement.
{"formula": "NiPdTe2", "space_group": "Immm", "property": "magnetic ground state among collinear orders", "method": {"name": "r²SCAN+rVV10", "program": "dft", "known_error": "On metals of V to Ni other than oxides and halides in our tests, it told rightly whether a magnet has a net moment or is an antiferromagnet in 82 of 96, made strong magnets' net moments 14% too large on average, and gave moments to 13 of 22 that have no magnetic order. Its competing phases and elements may have used any of our builds. Put on one zero, their energies agreed within 0.13 meV per atom in nine of ten, but about one magnetic run in fifty ended in another state."}, "notes": ["The moments are spins alone, and a site's is that within a sphere whose radius is about 0.4 of its atom's shortest bond.", "The values with spin–orbit coupling rest on a further run, with no atom moved and the spins started along c. All the others leave it out.", "Plain r²SCAN's moments in the antiferromagnetic metals that we tested were about right where the measured ones are large, but 1 to 2 μB too high where those are about 2 μB or less. Plain r²SCAN also gives moments, small or large, to many metals that have no magnetic order."], "caution": "Some of these results are doubtful; see the notes after them.", "values": {"magnetic_order": "antiferromagnetic", "kind_of_order_is_decided_in_this_method": true, "net_moment_μB_per_formula_unit": 0.0, "site_moments_μB": {"Ni": [0.61, -0.61], "Pd": [0.18, -0.18], "Te": [0.05, -0.05]}, "with_spin_orbit": {"sizes_of_spin_moments_μB": {"Ni": 0.6, "Pd": 0.19}}, "without_it_on_the_same_k_points": {"sizes_of_spin_moments_μB": {"Ni": 0.61, "Pd": 0.2}}, "list_of_orders": [{"order": "the ground state's order (spins opposed in none of the Ni–Ni pairs at 3.70 Å, none at 4.03 Å and all at 6.71 Å)", "energy_meV_per_magnetic_atom": -14.5}, {"order": "parallel spins", "energy_meV_per_magnetic_atom": 0}, {"order": "spins opposed in all of the Ni–Ni pairs at 3.70 Å, all at 4.03 Å and half at 6.71 Å (0.5 μB on Ni)", "energy_meV_per_magnetic_atom": 45}, {"order": "spins opposed in none of the Ni–Ni pairs at 3.70 Å, all at 4.03 Å and half at 6.71 Å (0.2 μB on Ni)", "energy_meV_per_magnetic_atom": 46}]}, "structure": {"cell": {"a": 3.692, "b": 4.028, "c": 12.2}, "sites": [["Ni", "2a", 0, 0, 0], ["Pd", "2c", 0.5, 0.5, 0], ["Te", "4j", 0.5, 0, 0.1431]], "relaxed_in": "r²SCAN+rVV10", "starting_structure": "a calculated one from the Alexandria database"}, "ground_state": {"method": "r²SCAN+rVV10", "program": "dft", "energy_above_hull_meV_per_atom": 84}, "notes_on_the_results": {"notes": ["By their coarse meshes of k-points, the list's energies can be several meV off.", "Spins are parallel out to 5.46 Å, and opposed in all of the Ni–Ni pairs at 6.68 Å and in none at 7.38 Å. The spins form alternating (001) layers, 6.1 Å apart.", "This is the lowest state found from six collinear starts. The list's distances and energies, per Ni, are from rougher runs with fewer k-points, on the structure relaxed from parallel spins. With the two compared states relaxed and with the full k-points, this state lies 12.5 meV per Ni below parallel spins. The list leaves out further states, from +50 up."]}}